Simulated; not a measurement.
{"formula": "Fe2Mo3O12", "space_group": "Pbcn", "property": "lattice thermal conductivity", "of": {"temperature_K": 600}, "method": {"name": "the phonons' Boltzmann equation by relaxation times, with three-phonon and isotope scattering but none by spins, and wave-like tunnelling between branches, on forces from r²SCAN+U", "program": "The DFT code and phono3py 4.13, with our own scripts for the force constants", "known_error": "In our tests near 300 K, some in PBEsol, crystals that were too anharmonic for this method or had imaginary modes came out at 0.3 to 4 times the measured value."}, "notes": ["The crystal is taken as perfectly ordered, and any mixing of its elements on one kind of site, as in a solid solution, would usually lower the conductivity, and greatly if their masses differ widely.", "The forces are those of the antiferromagnetic state that was calculated, at 0 K. Heat that the spins carry is left out, and so is their scattering of phonons. That scattering would lower the lattice's part, above all where the spins are disordered. In our test at 300 K, MnF₂, MnO and MnTe, and NiO and Fe₂O₃ with a U, came out at 0.7 to 1.4 times their measured conductivities, but Cr₂O₃ at 3.4 times.", "An element's sites are numbered in the order in which the structure lists them.", "The remaining notes are on the crystal's structure and ground state.", "In our tests on oxides, the gap in r²SCAN with a U missed measured ones by 0.5 eV on average, and was about as often too wide as too narrow.", "r²SCAN+U can choose the wrong magnetic order, or give one to a crystal that really has none."], "caution": "Some of these results are doubtful; see the notes after them.", "structure": {"cell": {"a": 12.863, "b": 9.324, "c": 9.394}, "sites": [["Fe", "8d", 0.1198, 0.2508, 0.0364], ["Mo", "4c", 0, 0.5227, 0.25], ["Mo", "8d", 0.1457, 0.0992, 0.3776], ["O", "8d", 0.0239, 0.1747, 0.418], ["O", "8d", 0.0568, 0.37, 0.8832], ["O", "8d", 0.0967, 0.4118, 0.175], ["O", "8d", 0.1405, 0.0881, 0.9031], ["O", "8d", 0.1754, 0.133, 0.1971], ["O", "8d", 0.2409, 0.1751, 0.4897]], "relaxed_in": "r²SCAN+U (U = 2.5 eV on Fe and 2.7 eV on Mo)", "starting_structure": "a calculated one from the Materials Project"}, "values": {"conductivity_W_per_m_K": null}, "ground_state": {"method": "r²SCAN+U", "program": "dft", "energy_above_hull_meV_per_atom": 0, "magnetic_order": "antiferromagnetic"}, "notes_on_the_results": {"notes": ["The conductivity isn't settled, since the fitted force constants give imaginary phonons, among them one of 11i cm⁻¹ at Γ, with 92% of its kinetic energy on O (26% on O4 and 19% on O1), so the crystal may be unstable at 0 K in this method, though the error from the fit or the k-points can be as large in a soft mode.", "With the imaginary modes simply left out, phono3py gives 1.0 W/(m K) at 600 K, as a mean over directions, with principal values from 0.93 to 1.1. That is by relaxation times and tunnelling, and without four-phonon scattering. It may be far off, and counts as no value. In our test in DFT, five real crystals with modes of up to 110i cm⁻¹ came out at 0.3 to 1.9 times their measured conductivities.", "In its harmonic spectrum, by frozen waves, a mode at Γ or on the zone's boundary is too soft, beside the calculation's noise, to be sure of its frequency or that it's real."]}, "run_times": {"this_property": ["Drawing of randomly displaced supercells: 10 s on 4 vCPUs (AMD EPYC).", "r²SCAN+U single point, 4 runs (spin-polarised): from 5 s (272 atoms, 1 k-point) to 6 s (204 atoms, 4 k-points) on one H100 GPU, summing to 21 s.", "r²SCAN+U single point, 32 runs (spin-polarised): from 26 s (204 atoms, 1 k-point) to 4.6 min (340 atoms, 2 k-points) on 16 vCPUs, summing to 69 min.", "r²SCAN+U single point, 4 runs (204 atoms, 1 k-point, spin-polarised): 76 s to 4.7 min each on 4 vCPUs, summing to 12 min.", "PBEsol+U single point, 2 runs (68 atoms, spin-polarised): 41 s (8 k-points) and 2.0 min (36 k-points) on 4 vCPUs (AMD EPYC).", "PBEsol+U relaxation (68 atoms, 8 k-points, spin-polarised, 5 steps): 3.6 min on 4 vCPUs (Intel Xeon Platinum 8259CL).", "PBEsol+U single point with band energies (68 atoms, 36 k-points, bands at 61 k-points, spin-polarised): 7 s on one H100 GPU.", "PBEsol+U single point with band energies, 2 runs (68 atoms, 36 k-points, spin-polarised): 2.2 min (bands at 39 k-points) and 2.5 min (bands at 31 k-points) on 16 vCPUs.", "PBEsol+U DFPT permittivity and Born charges with their ground state (68 atoms, 3×3×3 k-mesh, further k-points of its own for the field's response, spin-polarised): 8.9 min on 16 vCPUs (Intel Xeon).", "phono3py, harmonic phonons, after a fit of force constants to given forces (68 atoms, 75 q-points): 11 min on 16 vCPUs (AMD EPYC).", "phono3py, phonon Boltzmann transport by relaxation times with three-phonon scattering, after a fit of force constants to given forces (68 atoms, 75 q-points): 19 min on 16 vCPUs (AMD EPYC).", "Together these used 31 vCPU-hours and 28 s of an H100."]}}